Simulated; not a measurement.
{"formula": "Na2CuP4O12", "space_group": "C2/c", "property": "band gap and magnetic moments under pressure", "method": {"name": "r²SCAN, from cells of slightly less and more volume with the shape and atoms relaxed, at 0 K", "program": "dft", "known_error": "In our tests of r²SCAN on nine mostly stiff crystals without moments, the gap's dE/d ln V was on average 1.0 eV from the measured one and its dE/dP 7 meV per GPa, though a soft crystal's error per GPa can be many times that, and those tests say nothing of a magnet's slopes."}, "notes": ["The remaining notes are on the crystal's structure and ground state.", "r²SCAN can choose the wrong magnetic order, or give one to a crystal that really has none."], "caution": "Some of these results are doubtful; see the notes after them.", "values": {"gap_slope_with_pressure_meV_per_GPa": 11.0, "gap_slope_with_log_volume_eV": -0.43, "least_direct_gap_slope_with_log_volume_eV": -0.43, "log_moment_slope_with_log_volume": 0.02, "hydrostatic_bulk_modulus_GPa": 39.2}, "structure": {"cell": {"a": 9.408, "b": 13.348, "c": 7.767, "beta": 95.4}, "sites": [["Na", "8f", 0.1743, 0.1426, 0.1955], ["Cu", "4e", 0, 0.6378, 0.25], ["P", "8f", 0.1041, 0.1555, 0.6232], ["P", "8f", 0.1385, 0.4264, 0.1765], ["O", "4e", 0, 0.379, 0.25], ["O", "4e", 0, 0.896, 0.25], ["O", "8f", 0.0496, 0.138, 0.4413], ["O", "8f", 0.1226, 0.462, 0.6597], ["O", "8f", 0.1351, 0.2611, 0.6843], ["O", "8f", 0.1737, 0.3674, 0.0253], ["O", "8f", 0.2444, 0.0897, 0.6616]], "relaxed_in": "r²SCAN", "starting_structure": "a measured one from the Crystallography Open Database"}, "ground_state": {"method": "r²SCAN", "program": "dft", "energy_above_hull_meV_per_atom": 0, "band_gap_eV": 1.88, "magnetic_order": "ferromagnetic", "kind_of_order_is_decided_in_this_method": false}, "notes_on_the_results": {"notes": ["With 2% less and more volume (steps of 0.02 in ln V), and the shape and atoms relaxed, in the same magnetic order, the pressure changes by +0.80 and −0.76 GPa, which is a bulk modulus of 39.2 GPa. Each 1% of volume changes a by 0.11%, b by 0.57% and c by 0.31%, and the angles too.", "The r²SCAN gap changes by +7 meV when squeezed and by −10 meV when stretched, so dE/d ln V is −0.43 eV and dE/dP is 11.0 meV per GPa.", "The gap stays direct, so the least direct gap has nearly the same slope.", "The integral of the spin density's size, which is 0.06 μB per atom, changes by −0.04% when squeezed and by +0.03% when stretched, so d ln m/d ln V is 0.02. The net moment doesn't change.", "Its elastic constants didn't settle whether the structure is mechanically stable, and these results are for it with its symmetry kept.", "A slope of under 1 eV in the volume is within the method's error, so even its sign is unsure.", "The remaining notes are on the crystal's structure and ground state.", "The magnetic order is undecided, since the lowest states are too close to rank with confidence.", "Without a U, the gap in r²SCAN of a compound with moments on an open d shell can be several times too narrow."]}, "run_times": {"this_property": ["r²SCAN relaxation in a fixed cell, 9 runs (38 atoms, 80 k-points, spin-polarised): from 37 s (2 steps) to 1.9 min (7 steps) on 16 vCPUs (AMD EPYC), summing to 12 min.", "r²SCAN single point with band energies, 3 runs (38 atoms, 80 k-points, bands at 35 k-points, spin-polarised): 45 to 49 s each on 16 vCPUs (AMD EPYC), summing to 2.4 min.", "Together these used 3.7 vCPU-hours."]}}